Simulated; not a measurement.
{"formula": "CdS", "space_group": "F-43m", "property": "relaxed structure and ground state", "method": {"name": "r²SCAN", "program": "dft", "in_general": "The crystal is relaxed with density functional theory in a plane-wave PAW code, using r²SCAN, a meta-GGA functional, with spin. DFT starts from a learned potential's guess (PET-MAD or PET-OMat) where that lies near the starting structure, and from the starting structure too where the guess goes far. A few collinear magnetic orders are tried wherever a moment survives, and the relaxation keeps the starting symmetry unless such an order lowers it. All this is at 0 K, for perfectly ordered crystals, without zero-point energy, spin–orbit coupling, a Hubbard U or long-range dispersion forces."}, "values": {"volume_Å3_per_atom": 25.39, "density_g_per_cm3": 4.72, "formation_energy_eV_per_atom": -0.807, "cohesive_energy_eV_per_atom": 2.82, "band_gap_eV": 1.54, "least_direct_gap_eV": 1.54, "magnetic_order": "none"}, "structure": {"cell": {"a": 5.878}, "sites": [["Cd", "4a", 0, 0, 0], ["S", "4c", 0.25, 0.25, 0.25]], "relaxed_in": "r²SCAN", "starting_structure": "a measured one from the Crystallography Open Database", "before_relaxation": {"space_group": "F-43m", "cell": {"a": 5.81}, "sites": [["Cd", "4a", 0, 0, 0], ["S", "4c", 0.25, 0.25, 0.25]]}}, "measured": ["Measured at an unlisted temperature: a = 5.810 Å (Angewandte Chemie (German Edition) 46, 538, 1933; COD 1011251). Cells that old were often given in kX units, and so may be 0.2% too short. The relaxed volume is 3.5% larger."], "notes_on_the_results": {"notes": ["Relaxed CdS: space group F-43m, 2 atoms in the primitive cell, 25.39 Å³ per atom, 4.72 g/cm³", "Neighbours: Cd has 4 S at 2.55 Å [CdS₄ tetrahedron]. S has 4 Cd at 2.55 Å.", "Formation energy: −0.807 eV per atom, from hcp Cd (space group P6_3/mmc) and orthorhombic S₈ (space group Fddd).", "Magnetism: no moments survive from a start with parallel spins.", "Band gap (r²SCAN): 1.54 eV, direct, at Γ."]}, "run_times": {"this_calculation": ["r²SCAN single point, 2 runs (2 atoms): 3 s (6×6×6 k-mesh, spin-polarised) and 4 s (9×9×9 k-mesh) on 4 vCPUs.", "r²SCAN relaxation (2 atoms, 6×6×6 k-mesh, 3 steps): 2 s on 4 vCPUs (AMD EPYC).", "r²SCAN single point with band energies, 2 runs (2 atoms, 6×6×6 k-mesh): 2 s (bands at 45 k-points) and 2 s (bands at 2 k-points) on 4 vCPUs (AMD EPYC).", "Together these used 52 vCPU-seconds."]}}